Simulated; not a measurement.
{"series": "the N vacancy + H₂ → 2 H on its cations, in a cell of charge +1, at the vacancy that N262 leaves in a stack of Si₃N₄ on the polar faces of Al₀.₂₅Ga₀.₇₅N, and in stacks of the same bonding, by the channel's share of Al", "what_changes": "the channel's share of Al", "about": "These values are gathered from the members' own records, and the series may have further members that aren't given here. A pair of members is compared in the methods that have both. The methods disagree on it if two put it in opposite orders, each by more than any stated margin, and it's otherwise too close to tell if one is within that margin. Signs are counted likewise. A percentage is null where the mean size is within the margin. Agreement between methods doesn't show that they're right.", "quantities": [{"quantity": "the barrier from the start, in eV", "methods_and_checks": ["Plane-wave PAW DFT, with waves that fade out about a cutoff of 510 eV and end at 561, the one k-point (¼, ¼, ¼) and 0.01 eV of Gaussian smearing. A learned potential proposed each route, and r²SCAN and HSE06 each relaxed its ends and its elastic band, unless a member's note says otherwise. The other hybrids are single points on HSE06's path, and the other functionals on r²SCAN's. Each member has its own lowest route, so the partner atoms can differ, as well as what the series changes. A route has a start and an end. Each is this route's own local minimum, with the reactants or the products side by side, and their lowest form can lie well under it. Against 10 measured activation energies of H₂'s reaction with dangling bonds and of the H's loss, with zero-point terms, HSE06 was 0.35 eV off on average (16% of their size). That missed our marks, but beat predicting no change between like cases. The others' mean misses were: HISS 0.36 eV (17%), r²SCAN 0.39 eV (18%). At the Si and Ge of a channel, its barriers counted from H₂ in the gas were on average 0.33 eV too low (21%), and its energies to free an H atom 0.48 eV too high (18%). Some of the measured barriers count from H₂ dissolved in the oxide, which could move that first error by 0.1 eV (6%) either way. Those are all in Si, SiGe, SiC or SiO₂, and no other material's, passivant's or step's energy was checked."], "members": [{"member": "0%: a vacancy of N, with GaN", "HSE06": 0.74, "HISS": 0.75, "r²SCAN": 0.74}, {"member": "25%: a vacancy of N, with Al₀.₂₅Ga₀.₇₅N", "HSE06": 0.78, "HISS": 0.8, "r²SCAN": 0.76}], "agreement": {"margin": 0.05, "all methods": {"on_each_member's_sign": {"agree": 2, "disagree": 0}, "on_each_pair's_order": {"agree": 0, "disagree": 0, "too_close_to_tell": 1}}, "HISS against HSE06": {"on_each_member's_sign": {"agree": 2, "disagree": 0}, "on_each_pair's_order": {"agree": 0, "disagree": 0, "too_close_to_tell": 1}, "mean_difference": 0.015, "mean_absolute_difference_as_percent_of_the_mean_size": 2.0, "mean_absolute_difference_in_changes_between_members_as_percent_of_their_mean_size": null}, "r²SCAN against HSE06": {"on_each_member's_sign": {"agree": 2, "disagree": 0}, "on_each_pair's_order": {"agree": 0, "disagree": 0, "too_close_to_tell": 1}, "mean_difference": -0.01, "mean_absolute_difference_as_percent_of_the_mean_size": 1.3, "mean_absolute_difference_in_changes_between_members_as_percent_of_their_mean_size": null}}}, {"quantity": "the reverse barrier, in eV", "methods_and_checks": ["Plane-wave PAW DFT, with waves that fade out about a cutoff of 510 eV and end at 561, the one k-point (¼, ¼, ¼) and 0.01 eV of Gaussian smearing. A learned potential proposed each route, and r²SCAN and HSE06 each relaxed its ends and its elastic band, unless a member's note says otherwise. The other hybrids are single points on HSE06's path, and the other functionals on r²SCAN's. Each member has its own lowest route, so the partner atoms can differ, as well as what the series changes. A route has a start and an end. Each is this route's own local minimum, with the reactants or the products side by side, and their lowest form can lie well under it. Against 10 measured activation energies of H₂'s reaction with dangling bonds and of the H's loss, with zero-point terms, HSE06 was 0.35 eV off on average (16% of their size). That missed our marks, but beat predicting no change between like cases. The others' mean misses were: HISS 0.36 eV (17%), r²SCAN 0.39 eV (18%). At the Si and Ge of a channel, its barriers counted from H₂ in the gas were on average 0.33 eV too low (21%), and its energies to free an H atom 0.48 eV too high (18%). Some of the measured barriers count from H₂ dissolved in the oxide, which could move that first error by 0.1 eV (6%) either way. Those are all in Si, SiGe, SiC or SiO₂, and no other material's, passivant's or step's energy was checked."], "members": [{"member": "0%: a vacancy of N, with GaN", "HSE06": 1.68, "HISS": 1.84, "r²SCAN": 1.65}, {"member": "25%: a vacancy of N, with Al₀.₂₅Ga₀.₇₅N", "HSE06": 1.7, "HISS": 1.87, "r²SCAN": 1.67}], "agreement": {"margin": 0.05, "all methods": {"on_each_member's_sign": {"agree": 2, "disagree": 0}, "on_each_pair's_order": {"agree": 0, "disagree": 0, "too_close_to_tell": 1}}, "HISS against HSE06": {"on_each_member's_sign": {"agree": 2, "disagree": 0}, "on_each_pair's_order": {"agree": 0, "disagree": 0, "too_close_to_tell": 1}, "mean_difference": 0.165, "mean_absolute_difference_as_percent_of_the_mean_size": 9.8, "mean_absolute_difference_in_changes_between_members_as_percent_of_their_mean_size": null}, "r²SCAN against HSE06": {"on_each_member's_sign": {"agree": 2, "disagree": 0}, "on_each_pair's_order": {"agree": 0, "disagree": 0, "too_close_to_tell": 1}, "mean_difference": -0.03, "mean_absolute_difference_as_percent_of_the_mean_size": 1.8, "mean_absolute_difference_in_changes_between_members_as_percent_of_their_mean_size": null}}}, {"quantity": "the reaction energy, in eV", "methods_and_checks": ["Plane-wave PAW DFT, with waves that fade out about a cutoff of 510 eV and end at 561, the one k-point (¼, ¼, ¼) and 0.01 eV of Gaussian smearing. A learned potential proposed each route, and r²SCAN and HSE06 each relaxed its ends and its elastic band, unless a member's note says otherwise. The other hybrids are single points on HSE06's path, and the other functionals on r²SCAN's. Each member has its own lowest route, so the partner atoms can differ, as well as what the series changes. A route has a start and an end. Each is this route's own local minimum, with the reactants or the products side by side, and their lowest form can lie well under it. Against 10 measured activation energies of H₂'s reaction with dangling bonds and of the H's loss, with zero-point terms, HSE06 was 0.35 eV off on average (16% of their size). That missed our marks, but beat predicting no change between like cases. The others' mean misses were: HISS 0.36 eV (17%), r²SCAN 0.39 eV (18%). At the Si and Ge of a channel, its barriers counted from H₂ in the gas were on average 0.33 eV too low (21%), and its energies to free an H atom 0.48 eV too high (18%). Some of the measured barriers count from H₂ dissolved in the oxide, which could move that first error by 0.1 eV (6%) either way. Those are all in Si, SiGe, SiC or SiO₂, and no other material's, passivant's or step's energy was checked."], "members": [{"member": "0%: a vacancy of N, with GaN", "HSE06": -0.94, "HISS": -1.09, "r²SCAN": -0.91}, {"member": "25%: a vacancy of N, with Al₀.₂₅Ga₀.₇₅N", "HSE06": -0.92, "HISS": -1.08, "r²SCAN": -0.91}], "agreement": {"margin": 0.05, "all methods": {"on_each_member's_sign": {"agree": 2, "disagree": 0}, "on_each_pair's_order": {"agree": 0, "disagree": 0, "too_close_to_tell": 1}}, "HISS against HSE06": {"on_each_member's_sign": {"agree": 2, "disagree": 0}, "on_each_pair's_order": {"agree": 0, "disagree": 0, "too_close_to_tell": 1}, "mean_difference": -0.155, "mean_absolute_difference_as_percent_of_the_mean_size": 16.7, "mean_absolute_difference_in_changes_between_members_as_percent_of_their_mean_size": null}, "r²SCAN against HSE06": {"on_each_member's_sign": {"agree": 2, "disagree": 0}, "on_each_pair's_order": {"agree": 0, "disagree": 0, "too_close_to_tell": 1}, "mean_difference": 0.02, "mean_absolute_difference_as_percent_of_the_mean_size": 2.2, "mean_absolute_difference_in_changes_between_members_as_percent_of_their_mean_size": null}}}]}